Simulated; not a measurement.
{"formula": "PbCdOCl2", "space_group": "P2_1/c", "property": "Seebeck coefficient against doping and temperature", "of": {"carriers": "holes"}, "method": {"name": "Boltzmann equation at a constant relaxation time, on HSE06's bands with spin–orbit coupling, as our own script fitted them to its levels and r²SCAN's", "program": "The DFT code and BoltzTraP2 26.3.1", "known_error": "In our only tests with gaps over 1 eV in r²SCAN, on three oxides and TiCoSb, whose gaps reach 2.2 eV, it fell short of all 14 measured coefficients, typically by a third."}, "notes": ["BoltzTraP2 interpolated the bands from 137 k-points that symmetry leaves distinct, and misses further points near the edges by about 2 meV.", "Each mass is that of one parabolic band with as many holes and the same conductivity or Seebeck coefficient.", "The values without an axis are for grains of all orientations side by side. In so low a symmetry the axes are the conductivity's principal ones, which are found anew at each doping and temperature.", "While one sign of carrier conducts, the coefficient depends on how the relaxation time changes with energy, and not on its length. The second set of values has scattering in proportion to the density of states, which in doped crystals missed measurements by more, nearly always falling short, and sometimes had the wrong sign.", "The highest power factor is sought among the dopings of 10¹⁷ to 10²¹ per cm³ that give the coefficient the carriers' own sign, and leave the Fermi level within 0.5 eV of the gap.", "Doping only moves the Fermi level in the static crystal's bands, which is crude at 10²¹ per cm³. Phonon drag and polarons are left out, and whether the crystal can be so doped or so heated isn't calculated.", "The remaining notes are on the crystal's structure and ground state.", "The gap in r²SCAN is typically 20 to 30% too narrow, by our tests.", "With spin–orbit coupling a gap in r²SCAN is usually too narrow, so it needn't be nearer the real one than the gap without."], "structure": {"cell": {"a": 6.37, "b": 12.135, "c": 5.972, "beta": 95.63}, "sites": [["Pb", "4e", 0.1719, 0.1444, 0.3228], ["Cd", "4e", 0.4676, 0.6514, 0.6263], ["O", "4e", 0.3518, 0.2456, 0.5933], ["Cl", "4e", 0.0892, 0.6565, 0.7091], ["Cl", "4e", 0.3792, 0.5389, 0.2353]], "relaxed_in": "r²SCAN", "starting_structure": "a calculated one from the Open Quantum Materials Database"}, "values": {"net_doping_per_cm3": [1e+18, 1e+19, 1e+20, 1e+21], "seebeck_coefficient_microvolt_per_K": {"300 K": [624, 426, 234, 72], "600 K": [701, 503, 305, 116], "900 K": [739, 540, 342, 147]}, "seebeck_coefficient_with_scattering_by_density_of_states_microvolt_per_K": {"300 K": [574, 376, 187, 39], "600 K": [654, 456, 260, 73], "900 K": [696, 498, 300, 105]}, "seebeck_coefficient_by_axis_microvolt_per_K": {"best conducting": {"300 K": [622, 424, 232, 71], "600 K": [697, 499, 302, 109], "900 K": [732, 534, 336, 138]}, "second": {"300 K": [620, 422, 230, 72], "600 K": [699, 501, 304, 116], "900 K": [737, 539, 341, 146]}, "third": {"300 K": [648, 450, 254, 82], "600 K": [729, 531, 334, 150], "900 K": [779, 580, 383, 191]}}, "conductivity_over_relaxation_time_1e18_per_ohm_m_s": {"300 K": [0.014, 0.14, 1.4, 12], "600 K": [0.011, 0.11, 1.1, 9.3], "900 K": [0.0086, 0.086, 0.85, 7.1]}, "conductivity_over_relaxation_time_by_axis_1e18_per_ohm_m_s": {"best conducting": {"300 K": [0.028, 0.28, 2.7, 23], "600 K": [0.022, 0.22, 2.1, 18], "900 K": [0.016, 0.16, 1.6, 13]}, "second": {"300 K": [0.011, 0.11, 1.1, 8.8], "600 K": [0.0088, 0.088, 0.86, 7.1], "900 K": [0.0066, 0.066, 0.65, 5.5]}, "third": {"300 K": [0.0035, 0.035, 0.35, 3.4], "600 K": [0.0034, 0.034, 0.34, 3.1], "900 K": [0.003, 0.03, 0.3, 2.8]}}, "fermi_level_below_the_valence_band_top_eV": {"300 K": [-0.13, -0.07, 0.0, 0.11], "600 K": [-0.31, -0.19, -0.07, 0.09], "900 K": [-0.52, -0.34, -0.16, 0.05]}, "conductivity_mass_in_electron_masses": {"300 K": [2.0, 2.0, 2.1, 2.4], "600 K": [2.5, 2.5, 2.5, 3.0], "900 K": [3.3, 3.3, 3.3, 4.0]}, "seebeck_mass_in_electron_masses": {"300 K": [2.7, 2.7, 2.8, 2.5], "600 K": [2.5, 2.5, 2.5, 2.2], "900 K": [2.2, 2.2, 2.2, 2.0]}, "highest_power_factor_over_relaxation_time_1e10_W_per_m_K2_s": {"300 K": 8.9, "600 K": 15, "900 K": 17}, "doping_at_that_power_factor_per_cm3": {"300 K": 3e+20, "600 K": 4e+20, "900 K": 6e+20}, "seebeck_coefficient_at_that_power_factor_microvolt_per_K": {"300 K": 147, "600 K": 180, "900 K": 189}, "gap_of_these_bands_eV": 4.2}, "ground_state": {"method": "r²SCAN", "program": "dft", "energy_above_hull_meV_per_atom": 1, "magnetic_order": "none"}, "notes_on_the_results": {"notes": ["The bands are r²SCAN's, corrected by a fit to HSE06's own levels at 48 k-points. Near the edges the fit misses a point that is left out of it by about 10 meV, on average.", "The bands have a gap of 4.20 eV, against a gap of 3.60 eV in r²SCAN with spin–orbit coupling.", "Within 0.3 eV of their top, the valence bands have maxima at the zone-boundary point k = (0.5, 0, 0) (one valley). Here k is in the reciprocal axes of the conventional cell. Near the valence band's top the fit misses one of HSE06's own levels by 43 meV, so a valley there may be only the fit's, and the holes' masses and coefficients may be well off. Valleys with a barrier of under 15 meV between them count as one."]}, "run_times": {"this_property": ["r²SCAN+SOC single point with band energies, 6 runs (20 atoms, 24 k-points): from 18 s (bands at 6 k-points) to 74 s (bands at 53 k-points) on 16 vCPUs (Intel Xeon), summing to 4.3 min.", "Gaussian-process model of a hybrid's correction to the bands, 4 runs: 2 to 6 s each on 4 vCPUs (Intel Xeon), summing to 13 s.", "HSE06+SOC single point with band energies, 6 runs (20 atoms, 8 k-points, light settings): from 90 s (bands at 6 k-points) to 3.3 min (bands at 9 k-points) on 32 vCPUs (Intel Xeon), summing to 14 min.", "BoltzTraP2, band interpolation and Boltzmann transport (20 atoms, 16 bands, 137 irreducible k-points): 6 s on 4 vCPUs (Intel Xeon).", "BoltzTraP2, band interpolation and search for valleys (20 atoms, 16 bands, 137 irreducible k-points): 4 s on 4 vCPUs (Intel Xeon).", "Together these used 8.4 vCPU-hours."]}}